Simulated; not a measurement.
{"material": "amorphous Ti₆₁Y₂₃Mg₁₆ oxide", "family": "amorphous high-κ oxides", "design": {"base": "Ti", "second": "Y", "second_percent": 23, "third": "Mg", "third_percent": 16, "fourth": null, "fourth_percent": 0, "nitrogen": 0}, "nominal_atomic_percent": {"Mg": 5.87, "O": 63.3, "Ti": 22.39, "Y": 8.44}, "method": "One cell of this glass, which learned potentials quenched from the melt and DFT then relaxed. One cell's values scatter about the glass's. Springs kept the hot anions from pairing. So fast a quench leaves more disorder than a real glass has, and the composition may really crystallise or unmix. VASP then calculated the cells in r²SCAN+rVV10 at one k-point, without spin. A cell counts as relaxed if no force is over 0.15 eV/Å. A learned potential proposes how the ions follow a strain or a field, and directions in which it slides are pinned. That can leave one cell's modulus a fifth too high. The moduli are Voigt's averages, an upper bound. Neighbours are counted within 1.32 times the cation's usual distance to its three nearest anions, and their means are over the cations. The mean bond length averages each kind of bond's median. The formation energy is from the elements' crystals and molecules, whose runs had their own cutoff and k-meshes, with no correction. The electrons' responses are plain r²SCAN's. The spectrum is of independent electrons on a finer mesh, with the empty bands raised by HSE06's shift. Tauc's line is fitted where α is 30,000 to 200,000 per cm, and no gap is given where it ends well below the cells' lowest transitions. The index is at 633 nm, from ε∞ in a finite field, with that spectrum's dispersion.", "check_against_measurements": {"summary": "Against measurements on dense films and bulk glasses of oxides and oxynitrides, this method's mean error, and its root-mean-square error in a change, were: density 1% low and 5% (45 cases); Young's modulus 18% low and 21% (29 cases); index 1% high and 3% (34 cases); dielectric constant κ 3% low and 37% (76 cases); Tauc gap 13% low and 23% (31 cases, and 1 with no value). Over amorphous materials of all sorts, they were 1% high and 2% for 50 bond lengths, and 1% high and 13% for 53 coordination numbers. No formation energy or thermal conductivity was compared.", "properties": {"density": {"bar": "met", "least_change_taken_as_resolved": "12%"}, "Young's modulus": {"bar": "missed, with an error in a change of 21% (23% among films), against a bar of 11% and 64% for predicting no change", "least_change_taken_as_resolved": "26%"}, "refractive index": {"bar": "missed, with an error in a change of 4.1% among films, against a bar of 3.5% and 19% for predicting no change", "least_change_taken_as_resolved": "7%"}, "dielectric constant κ": {"bar": "missed, with an error in a change of 37% (45% among films), against a bar of 15% and 90% for predicting no change", "least_change_taken_as_resolved": "57%"}, "Tauc gap": {"bar": "missed, with an error in a change of 23%, against a bar of 9% and 39% for predicting no change", "least_change_taken_as_resolved": "26%"}, "mean bond length": {"bar": "missed, with an error in a change of 2.7% among films, against a bar of 2% and 22% for predicting no change", "least_change_taken_as_resolved": "4%"}, "mean coordination number": {"bar": "missed, with an error in a change of 13% (15% among films), against a bar of 10% and 69% for predicting no change", "least_change_taken_as_resolved": "17%"}}}, "atoms_in_the_cell": {"Mg": 6, "O": 62, "Ti": 22, "Y": 8}, "density_g_per_cm3": 4.113, "youngs_modulus_gpa": 123.99, "mean_coordination": 5.694, "mean_bond_length_angstrom": 2.054, "formation_energy_ev_per_atom": -3.416, "static_dielectric_constant": 20.545, "refractive_index": 2.16, "tauc_gap_ev": 4.381, "bulk_modulus_gpa": 107.484, "shear_modulus_gpa": 47.406, "electronic_dielectric_constant": 4.447, "hse06_gap_between_levels_at_gamma_ev": 4.14, "failures": [], "structure_from_the_learned_potential": {"cubic_cell_side_angstrom": 10.538, "positions_angstrom": {"Mg": [[6.681, 2.563, 1.03], [6.714, 9.726, 5.836], [7.544, 5.481, 1.139], [9.338, 2.675, 7.906], [4.024, 6.206, 6.939], [7.283, 10.146, 0.565]], "O": [[8.446, 10.265, 6.586], [7.609, 2.851, 5.015], [7.109, 0.46, 4.371], [0.563, 1.47, 1.174], [5.794, 1.205, 10.344], [2.16, 8.04, 9.105], [6.622, 4.145, 10.396], [10.126, 2.92, 6.037], [4.127, 4.889, 0.651], [8.347, 7.886, 8.851], [8.352, 7.921, 4.724], [3.248, 9.182, 3.241], [3.028, 10.513, 0.343], [2.982, 3.039, 2.143], [8.558, 8.605, 1.009], [5.701, 9.277, 1.523], [7.605, 5.55, 5.418], [1.192, 8.047, 3.702], [2.001, 5.77, 2.365], [6.712, 6.556, 2.701], [9.739, 3.138, 9.905], [4.943, 3.509, 8.317], [3.724, 8.828, 6.193], [5.833, 8.668, 4.339], [2.945, 4.548, 6.273], [4.413, 0.814, 4.761], [7.422, 2.322, 7.906], [2.947, 1.97, 7.073], [3.442, 5.466, 8.73], [0.569, 3.892, 1.634], [5.157, 3.476, 5.104], [1.02, 4.371, 7.972], [3.544, 7.861, 0.717], [7.732, 10.377, 9.14], [5.619, 2.107, 2.597], [5.2, 8.866, 9.114], [5.849, 5.963, 8.057], [2.106, 6.972, 6.883], [10.469, 6.686, 8.664], [0.031, 8.776, 7.11], [2.75, 10.187, 8.268], [10.313, 0.998, 8.119], [10.434, 9.52, 9.755], [6.107, 6.72, 0.028], [10.285, 10.185, 3.828], [9.265, 5.886, 0.216], [5.444, 0.361, 7.164], [6.773, 7.962, 6.803], [9.938, 2.348, 3.284], [1.82, 10.29, 5.832], [4.88, 6.396, 5.201], [2.13, 0.87, 3.24], [8.226, 1.241, 1.106], [1.294, 5.366, 10.335], [2.533, 2.923, 9.751], [8.214, 3.781, 1.96], [1.579, 3.607, 4.302], [9.604, 6.055, 2.859], [4.075, 6.874, 2.948], [10.448, 5.552, 5.524], [8.743, 4.791, 7.919], [0.592, 7.633, 1.184]], "Ti": [[5.305, 7.546, 1.521], [9.694, 7.98, 10.275], [6.022, 1.945, 4.339], [6.507, 7.685, 8.536], [5.268, 5.014, 9.709], [3.527, 9.168, 9.772], [6.416, 1.027, 8.664], [9.935, 4.888, 9.266], [3.734, 0.428, 6.407], [2.522, 4.084, 0.657], [1.78, 6.283, 8.67], [0.231, 5.706, 1.543], [9.465, 2.476, 1.242], [0.924, 4.198, 6.033], [6.814, 6.943, 4.516], [1.863, 8.795, 7.205], [2.353, 7.559, 2.227], [9.358, 10.028, 8.11], [1.25, 2.428, 2.839], [1.51, 9.895, 4.102], [4.213, 8.103, 4.564], [3.147, 3.532, 7.952]], "Y": [[3.621, 4.574, 4.046], [9.148, 6.93, 6.738], [9.565, 8.294, 2.975], [6.614, 4.042, 6.764], [9.095, 1.106, 5.006], [9.03, 4.269, 4.085], [4.125, 0.498, 2.197], [1.314, 0.971, 9.751]]}}, "structure_relaxed_by_dft": {"cubic_cell_side_angstrom": 10.542, "positions_angstrom": {"Mg": [[6.688, 2.563, 1.012], [6.695, 9.736, 5.863], [7.558, 5.488, 1.138], [9.341, 2.68, 7.916], [4.021, 6.2, 6.948], [7.285, 10.146, 0.561]], "O": [[8.449, 10.244, 6.589], [7.608, 2.856, 5.007], [7.09, 0.459, 4.4], [0.568, 1.491, 1.163], [5.806, 1.195, 10.333], [2.164, 8.053, 9.121], [6.628, 4.152, 10.4], [10.117, 2.924, 6.041], [4.137, 4.892, 0.655], [8.355, 7.867, 8.839], [8.372, 7.906, 4.726], [3.248, 9.185, 3.24], [3.026, 10.525, 0.349], [2.984, 3.028, 2.155], [8.552, 8.6, 1.0], [5.7, 9.296, 1.527], [7.599, 5.552, 5.424], [1.191, 8.045, 3.684], [2.018, 5.766, 2.347], [6.718, 6.58, 2.701], [9.741, 3.144, 9.915], [4.946, 3.529, 8.314], [3.727, 8.86, 6.187], [5.843, 8.674, 4.35], [2.948, 4.544, 6.287], [4.395, 0.837, 4.746], [7.432, 2.302, 7.897], [2.948, 1.97, 7.089], [3.439, 5.468, 8.742], [0.575, 3.896, 1.66], [5.161, 3.483, 5.106], [1.02, 4.354, 7.978], [3.55, 7.876, 0.715], [7.735, 10.359, 9.144], [5.634, 2.111, 2.588], [5.202, 8.869, 9.105], [5.848, 5.974, 8.058], [2.131, 6.982, 6.908], [10.484, 6.675, 8.665], [0.045, 8.77, 7.119], [2.758, 10.195, 8.273], [10.319, 1.006, 8.119], [10.439, 9.52, 9.753], [6.108, 6.731, 0.025], [10.269, 10.167, 3.848], [9.277, 5.894, 0.212], [5.44, 0.359, 7.153], [6.77, 7.958, 6.792], [9.936, 2.336, 3.287], [1.816, 10.301, 5.832], [4.852, 6.41, 5.199], [2.099, 0.855, 3.228], [8.227, 1.24, 1.094], [1.296, 5.347, 10.338], [2.538, 2.924, 9.771], [8.221, 3.789, 1.958], [1.582, 3.598, 4.317], [9.609, 6.051, 2.85], [4.079, 6.888, 2.938], [10.451, 5.552, 5.535], [8.75, 4.78, 7.916], [0.593, 7.63, 1.168]], "Ti": [[5.317, 7.56, 1.526], [9.697, 7.975, 10.278], [6.021, 1.957, 4.334], [6.514, 7.689, 8.531], [5.277, 5.035, 9.722], [3.533, 9.19, 9.778], [6.427, 1.004, 8.657], [9.945, 4.882, 9.263], [3.725, 0.442, 6.398], [2.534, 4.085, 0.668], [1.785, 6.307, 8.7], [0.237, 5.704, 1.538], [9.47, 2.472, 1.253], [0.92, 4.19, 6.045], [6.821, 6.956, 4.527], [1.876, 8.807, 7.21], [2.365, 7.56, 2.216], [9.372, 10.033, 8.108], [1.245, 2.433, 2.849], [1.497, 9.89, 4.104], [4.215, 8.12, 4.565], [3.15, 3.537, 7.969]], "Y": [[3.616, 4.572, 4.061], [9.145, 6.935, 6.739], [9.566, 8.285, 2.966], [6.625, 4.033, 6.77], [9.087, 1.102, 5.012], [9.034, 4.272, 4.093], [4.108, 0.521, 2.216], [1.314, 0.972, 9.75]]}}, "run_times": ["melt and quench on the learned potential PET-MAD-S 1.6 (with VASP's single points, to correct its pressure), 6 runs (98 to 101 atoms): 4,750 to 10,537 s each on 4 vCPUs (AMD EPYC).", "r²SCAN+rVV10 relaxation in VASP, 6 runs (98 to 101 atoms): 298 to 698 s each on 16 vCPUs (AMD EPYC, Intel Xeon).", "r²SCAN response to a field in VASP, 4 runs (98 to 101 atoms): 1,257 to 1,843 s each on 16 vCPUs (AMD EPYC).", "r²SCAN+rVV10 force constants in VASP, 4 runs (98 to 101 atoms): 631 to 733 s each on 16 vCPUs (AMD EPYC, Intel Xeon).", "r²SCAN+rVV10 elastic constants in VASP, 6 runs (98 to 101 atoms): 900 to 1,466 s each on 16 vCPUs (AMD EPYC, Intel Xeon).", "HSE06 levels in VASP, 4 runs (98 to 101 atoms): 220 to 395 s each on 16 vCPUs (AMD EPYC, Intel Xeon).", "r²SCAN optical spectrum in VASP, 4 runs (98 to 101 atoms): 773 to 1,111 s each on 16 vCPUs (AMD EPYC)."]}